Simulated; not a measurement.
{"material": "amorphous Ti₈₅Hf₁₅ oxide", "nominal_atomic_percent": {"Hf": 5.0, "O": 66.67, "Ti": 28.33}, "how_its_cells_were_made": "The learned potential PET-MAD-S 1.6 cooled 6 melts of about 99 atoms (starting temperature 2700 to 3600 K) at 59 to 79 K/ps, with its pressure corrected to DFT's, to 45% of their starting temperature, and then to 300 K in a few ps. VASP, in r²SCAN+rVV10 without spin, then relaxed each glass's atoms and volume at 0 K. Springs kept the hot anions from pairing. So fast a quench leaves more disorder than a real glass has, and the composition may really crystallise or unmix.", "cell": "Number 1 of 6. One cell's values scatter about the glass's.", "atoms_in_the_cell": {"Hf": 5, "O": 66, "Ti": 28}, "structure": {"method": "A learned potential's quench, last relaxed in r²SCAN+rVV10 by our DFT code.", "cubic_cell_side_angstrom": 10.479, "positions_angstrom": {"Hf": [[1.7, 4.31, 3.52], [4.97, 0.8, 2.32], [1.45, 3.49, 6.54], [5.17, 4.92, 1.86], [0.58, 10.38, 0.08]], "O": [[8.77, 10.28, 4.11], [4.86, 7.06, 4.33], [6.33, 0.96, 3.94], [5.98, 8.17, 7.66], [2.32, 8.04, 2.82], [9.85, 0.91, 8.82], [7.22, 10.41, 8.9], [2.74, 8.54, 5.43], [1.36, 5.84, 1.25], [2.22, 2.69, 2.26], [10.46, 6.66, 9.3], [9.53, 9.2, 9.79], [0.63, 6.86, 6.53], [8.85, 3.18, 0.09], [10.32, 1.72, 3.43], [6.5, 6.52, 1.91], [5.87, 5.66, 6.31], [3.97, 1.32, 0.64], [6.28, 4.27, 0.28], [6.91, 8.56, 3.1], [2.11, 4.97, 7.92], [3.49, 0.46, 3.7], [0.9, 2.08, 0.15], [1.79, 8.51, 7.9], [8.62, 8.08, 7.84], [6.14, 4.91, 3.74], [2.23, 1.63, 6.92], [2.28, 0.24, 9.39], [3.58, 4.94, 3.2], [7.91, 2.91, 2.88], [9.91, 2.19, 6.16], [0.03, 4.45, 5.41], [4.65, 8.78, 10.29], [5.24, 1.77, 7.61], [9.21, 0.7, 1.01], [3.6, 4.3, 0.5], [7.42, 8.31, 0.29], [7.67, 3.63, 8.11], [0.7, 6.05, 3.65], [7.51, 6.17, 8.85], [7.42, 3.08, 5.7], [5.23, 2.84, 2.56], [7.59, 10.29, 6.47], [10.37, 8.15, 4.67], [8.71, 6.14, 3.52], [10.33, 4.09, 2.26], [10.17, 7.93, 1.87], [8.79, 5.82, 0.52], [1.17, 10.42, 2.03], [10.37, 3.73, 8.03], [2.71, 4.87, 5.49], [4.97, 3.38, 5.4], [1.85, 2.64, 4.68], [4.28, 6.75, 1.28], [3.01, 6.75, 9.41], [10.26, 10.02, 6.64], [4.62, 9.19, 2.46], [2.93, 2.91, 9.07], [5.34, 9.57, 5.44], [6.43, 0.03, 1.19], [1.82, 8.67, 0.16], [7.44, 7.77, 5.34], [8.59, 5.63, 6.32], [4.09, 9.99, 7.91], [1.08, 10.31, 4.59], [4.97, 4.44, 8.27]], "Ti": [[3.52, 4.83, 9.15], [8.86, 9.89, 7.87], [9.97, 0.74, 5.05], [0.7, 8.82, 3.04], [7.71, 4.57, 9.88], [6.94, 6.74, 3.75], [5.93, 3.34, 7.06], [8.9, 3.77, 6.58], [10.1, 2.56, 9.4], [2.79, 2.59, 0.48], [3.2, 8.94, 9.27], [7.14, 9.65, 4.59], [4.44, 5.19, 4.94], [9.37, 2.46, 2.04], [1.08, 8.72, 6.11], [8.77, 7.36, 9.68], [1.88, 1.21, 3.45], [5.71, 8.19, 1.3], [3.37, 1.28, 8.17], [4.1, 8.73, 4.29], [5.89, 9.88, 7.37], [10.01, 5.96, 1.99], [6.42, 2.83, 4.01], [1.37, 6.71, 8.26], [9.96, 6.3, 5.06], [7.09, 6.79, 6.99], [7.83, 10.15, 0.17], [2.49, 7.2, 1.13]]}}, "density": {"method": "The volume that VASP's r²SCAN+rVV10 gave after the learned potential's quench.", "known_error": "It was 4% from the measured density (root mean square) in 45 oxide glasses and dense films.", "g_per_cm3": 4.75}, "thermal_conductivity": {"method": "Calculated by the harmonic theory of Allen and Feldman, in r²SCAN+rVV10 without spin, by our plane-wave PAW DFT code. That relaxed the cell's atoms again at its volume, to 0.003 eV/Å, and found its force constants by perturbation theory, at 500 eV and Γ. They were interpolated to 4×4×4 wavevectors, with the long-ranged forces of the Born charges. A mode's diffusivity sums its couplings to the others by the heat flux, and we gave that sum's delta function a Gaussian's standard deviation of 1.2 meV, which is four spacings of the lower half of the modes. The modes have Bose–Einstein statistics, and the structure is frozen at every temperature. Anharmonicity, the long free paths of sound waves, any electrons' heat and a film's interfaces are left out.", "known_error": "It usually reads low, and it failed its check on films. For about 55 bulk oxide glasses at room temperature, it gave a median 0.8 of the measured value, and 0.65 to 1.1 for eight in ten. About a quarter of those were measured as diffusivities, which we multiplied by our own heat capacities. For 19 oxide and nitride films the median was 0.8 too, but that range was 0.5 to 1.6, and it predicted the changes between one laboratory's films no better than assuming none. In–Zn and In–Ga–Zn oxides read 0.45 to 0.75, and no oxide of Hf or Zr could be checked. Other temperatures are nearly unchecked, and the cold values can be much lower still, as Si₃N₄'s was at 100 K.", "at_300_k_w_per_m_k": 1.09, "along_x_y_and_z_at_300_k_w_per_m_k": [1.09, 1.1, 1.09], "by_temperature_w_per_m_k": {"100 K": 0.472, "150 K": 0.702, "200 K": 0.874, "250 K": 1.0, "300 K": 1.09, "400 K": 1.21, "500 K": 1.28, "600 K": 1.32}}, "dielectric_response": {"method": "Perturbation theory in r²SCAN+rVV10 by our DFT code, on a shifted 2×2×2 mesh, with the ions' part from the harmonic modes at Γ. One soft mode can dominate that part in a cell.", "known_error": "These weren't themselves checked against measurements. In 356 oxide cells both constants were a median 2% above those of a method in VASP, whose static constant erred by about 25% against measured oxides. That one was 1.6 to 1.8 times too high for five of nine films with much La or Zr, and only 0.4 to 0.6 of the four highest measured constants, those of Nb₂O₅, SrTa₂O₆, LaLuO₃ and a bismuth borate.", "electronic_dielectric_constant": 5.31, "static_dielectric_constant": 27.5, "mean_born_charges_e": {"Hf": 5.49, "O": -2.65, "Ti": 5.26}}, "run_times": ["r²SCAN+rVV10 relaxation, perturbation theory with a field and Allen–Feldman sums in our DFT code (99 atoms): 550 s on 16 vCPUs (AMD EPYC)."]}